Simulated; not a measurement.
{"formula": "FeIr2", "space_group": "I4/mmm", "property": "orbital make-up of the electronic states", "method": {"name": "r²SCAN, with Löwdin's projections of the states", "program": "our DFT code", "known_error": "In our tests on 61 crystals, our DFT code and VASP agreed within 0.05 eV on a centre and 1 point on a share nine times in ten, but another choice of orbitals often changes a share by 10 to 60% of itself, and typically moves a centre by 0.1 eV, or by 0.3 for an early metal's d and 0.7 for a metal's p."}, "notes": ["Our DFT code projects the states on free atoms' orbitals, made orthogonal by Löwdin's method, and our own script averages over energy, so counts and shares are approximate.", "A shell's centre is the mean energy of the middle 80% of its filled states, over all its element's atoms, and its marks are the means around their 10% and 90% points. Its count includes its share of the bonds, so a formally empty shell has one too.", "Energies are from the Fermi level, and states are counted down to −12 eV. A shell may have gaps between its marks, so its centre is a mean and needn't be a level. Weight in a distant band can pull a mark far out, and the centre too.", "Densities of states are of both spins, and are converged to about 5%, except beside narrow peaks and in dips. Those at the Fermi level are averaged over about 0.1 eV, so beside a steep edge they take in its tail.", "The rest of the states lies in shells that aren't named, such as most elements' outer s, or in no orbital, as between the atoms. Most metals' empty p shells aren't projected on, so their neighbours' counts and shares take in part of that weight.", "These states are calculated without spin–orbit coupling, which would split Ir 5d.", "The remaining notes are on the crystal's structure and ground state.", "r²SCAN puts the magnetic metals Cr, Fe and Co too low in energy beside many of their compounds, so one that has been made can seem unstable, most of all where that element is among its competing phases.", "r²SCAN can give a metal moments that are too large, or that the real one lacks, and can choose the wrong order."], "values": {"filled_shells": {"Fe 3d": {"electrons_per_atom": 6.5, "centre_eV": -3.6, "lower_mark_eV": -5.7, "upper_mark_eV": -1.1}, "Ir 5d": {"electrons_per_atom": 7.9, "centre_eV": -3.74, "lower_mark_eV": -6.6, "upper_mark_eV": -0.9}}, "states_at_the_fermi_level_per_eV_per_atom": 0.85, "mean_states_per_eV_per_atom_in_ranges_from_the_fermi_level": {"−1.5 to 0 eV": 0.84, "−0.3 to 0 eV": 0.76, "0 to 0.3 eV": 0.92, "0 to 1.5 eV": 1.19}, "shares_at_the_fermi_level_percent": {"Ir 5d": 70, "Fe 3d": 24, "the rest": 6}, "states_at_the_fermi_level_per_eV_per_atom_of_its_element": {"Fe 3d": 0.6, "Ir 5d": 0.89}}, "structure": {"cell": {"a": 2.722, "c": 10.957}, "sites": [["Fe", "2a", 0, 0, 0], ["Ir", "4e", 0, 0, 0.3379]], "relaxed_in": "r²SCAN", "starting_structure": "a calculated one from the Alexandria database"}, "ground_state": {"method": "r²SCAN", "program": "our DFT code", "energy_above_hull_meV_per_atom": 70, "magnetic_order": "antiferromagnetic"}, "notes_on_the_results": {"notes": ["Within 1.5 eV of the Fermi level the density of states, per eV and atom and averaged over about 0.1 eV, is highest (1.89) at +1.15 eV. Within 1.5 eV of the Fermi level it is lowest (0.71) at −0.35 eV.", "The remaining notes are on the crystal's structure and ground state.", "Another structure of this formula, one from Alexandria in space group C2/m, lies 20 meV per atom below the crystal."]}, "run_times": {"this_property": ["Our DFT code, r²SCAN single point with density of states (6 atoms, 900 k-points, 5,508-point k-mesh for the density of states, spin-polarised): 29 s on 16 vCPUs (AMD EPYC)."]}}